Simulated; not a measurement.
{"formula": "LaCuO3", "space_group": "R-3c", "property": "magnetic ordering temperature, exchange couplings and magnons", "method": {"name": "r²SCAN linear response, with a classical Monte Carlo", "program": "The DFT code and UppASD 6.0.2", "known_error": "On insulators it came within a fifth of the measured ordering temperature for 10 of 16 in our first test, but within a quarter for only 3 of 11 in a second, where it gave 0.5 to 5 times the measured one."}, "notes": ["The spins are turned slightly, with all the electrons free to relax, and the energy is mapped on E = −Σ J e·e over pairs of unit vectors, so a positive J favours parallel spins.", "The magnons are from linear spin-wave theory without anisotropy.", "The response is on a k-mesh of 216 points, with 112 empty bands and a smearing of 0.05 eV.", "The Curie–Weiss temperature is much rougher than an ordering temperature, and can have the wrong sign where couplings compete.", "A coupling's neighbours are the number of such pairs that an atom of its first site has, on average.", "With the same couplings, quantum spins S would have mean-field and Curie–Weiss temperatures (S + 1)/S times as large as these classical ones.", "On Cu, r²SCAN's magnons are probably too high, as Sr₂CuO₂Cl₂'s are by over half.", "The remaining notes are on the crystal's structure and ground state.", "The measured crystal that matches it was made under high pressure, and may be only metastable at normal pressure.", "r²SCAN can choose the wrong magnetic order, or give one to a crystal that really has none."], "caution": "Some of these results are doubtful; see the notes after them.", "values": {"neel_temperature_K": 718, "mean_field_temperature_K": 930, "curie_weiss_temperature_K": -781, "model_keeps_the_order": true, "magnon_bandwidth_meV": 543, "fastest_magnon_speed_km_per_s": 190, "mean_spins_with_what_they_induce_μB": {"Cu": 0.97}, "chief_couplings": [{"pair": "Cu–Cu", "distance_Å": 3.86, "neighbours": 6, "spins": "opposed", "J_meV": -35.5}, {"pair": "Cu–Cu", "distance_Å": 5.42, "neighbours": 6, "spins": "parallel", "J_meV": -1.0}, {"pair": "Cu–Cu", "distance_Å": 7.72, "neighbours": 6, "spins": "parallel", "J_meV": 3.9}]}, "structure": {"cell": {"a": 5.495, "c": 13.177}, "sites": [["La", "6a", 0, 0, 0.25], ["Cu", "6b", 0, 0, 0], ["O", "18e", 0.4471, 0, 0.25]], "relaxed_in": "r²SCAN", "starting_structure": "a measured one from the Crystallography Open Database"}, "ground_state": {"method": "r²SCAN", "program": "dft", "energy_above_hull_meV_per_atom": 0, "magnetic_order": "antiferromagnetic"}, "notes_on_the_results": {"notes": ["With all its spins parallel, the crystal lies 90 meV per spin above this order in r²SCAN, which is far less than in the model. So its spins don't follow the model, and none of these values can be relied on.", "In this calculation it is an insulator.", "All of one atom's couplings add up to: Cu +240 meV. In such a sum each counts as positive where it favours this order. The model fades them out between 7 and 14 Å, and each sum is of the faded ones, though the chief couplings are given whole. In the model, parallel spins lie 221 meV per spin above this order, with the structure held.", "In the model this order is stable against every small turn, so no spiral, canting or other order lies lower.", "The remaining notes are on the crystal's structure and ground state.", "Without a U, the gap in r²SCAN of a compound with moments on an open d shell can be several times too narrow."]}, "run_times": {"this_property": ["r²SCAN single point (10 atoms, 5×5×5 k-mesh, spin-polarised, light settings): 16 s on 4 vCPUs (Intel Xeon).", "r²SCAN single point with exchange couplings (10 atoms, 6×6×6 k-mesh, spin-polarised): 49 s on 16 vCPUs (AMD EPYC).", "UppASD, classical Heisenberg Monte Carlo temperature scan with the model's ground state and spin waves (2 spins and 190 couplings per cell, supercells of some thousands of spins): 26 s on 16 vCPUs (Intel Xeon).", "Together these used 21 vCPU-minutes."]}}